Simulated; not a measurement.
{"formula": "Ag2BeSnTe4", "space_group": "I-42m", "property": "surface energy and work function", "of": {"face": "(0 0 1)", "termination": "half a plane of Ag, with 2 Te at 1.72 Å beneath it as cut"}, "method": {"name": "r²SCAN+rVV10 on a slab", "program": "dft", "known_error": "In our r²SCAN tests, work functions were 0.2 eV too low on average and up to 0.7 (37 faces of 16 crystals), and five elements' mean surface energies within 21% of measurement; compounds' are untested."}, "notes": ["The surface stress is rough: in our test on one face of a metal, it went from 0.8 to 1.9 N/m with the mesh and the thickness.", "The cut leaves half of one plane on each side, and a face that ends in a whole plane can have very different values.", "The cut breaks 10.9 Ag–Te (2.75 Å) bonds per nm², for the two new faces together.", "The slab is bare and stoichiometric. A learned potential (PET-OMat) chose its cut and starting positions, from which r²SCAN+rVV10 relaxed it. A reconstruction may have been missed, and no other thickness was tried.", "The values leave out spin–orbit coupling.", "The remaining notes are on the crystal's structure and ground state.", "r²SCAN+rVV10 puts Cu's and Ag's filled d levels too high, so such a compound's gap is typically 0.6 to 1.1 eV too narrow, and can close."], "caution": "Some of these results are doubtful; see the notes after them.", "structure": {"cell": {"a": 6.051, "c": 13.025}, "sites": [["Ag", "4d", 0, 0.5, 0.25], ["Be", "2a", 0, 0, 0], ["Sn", "2b", 0, 0, 0.5], ["Te", "8i", 0.226, 0.226, 0.1182]], "relaxed_in": "r²SCAN+rVV10", "starting_structure": "a calculated one, made by putting other elements into a structure from the Materials Project or the Crystallography Open Database and relaxing it with the learned potential PET-OMat", "slab": {"atoms": 16, "thickness_A": 13.0, "surface_cell": {"a": 6.05, "b": 6.05, "gamma": 90.0}}}, "values": {"surface_energy_J_per_m2": 0.42, "work_function_eV": null, "tensile_surface_stress_averaged_over_directions_N_per_m": -0.2, "outer_atoms_move_out_from_slab_middle_A": {"Ag": -1.2}}, "ground_state": {"method": "r²SCAN+rVV10", "program": "dft", "energy_above_hull_meV_per_atom": 59, "magnetic_order": "none"}, "notes_on_the_results": {"notes": ["The crystal has next to no gap, but the slab has one of 0.31 eV, and its Fermi level is taken at the middle of that. So its levels are unreliable, and aren't given as values.", "Relaxing moves Ag atoms by up to 1.2 Å, so the values are of a face that has rearranged, and may no longer end as it was cut."]}, "run_times": {"this_property": ["The learned potential PET-OMat, first guess at the structure, which DFT may not use (8 atoms): 12 s on 4 vCPUs (AMD EPYC).", "The learned potential PET-OMat, screening and relaxations of candidate slabs, 3 runs (at most 112 atoms): from 66 s (1 face) to 6.0 min (13 faces) on 16 vCPUs (AMD EPYC), summing to 8.8 min.", "r²SCAN+rVV10 relaxation in a fixed cell (16 atoms, 36 k-points, cell with vacuum, 6 steps): 24 s on 16 vCPUs (AMD EPYC).", "r²SCAN+rVV10 relaxation in a fixed cell (48 atoms, 18 k-points, cell with vacuum, 7 steps): 8 s on one H100 GPU.", "r²SCAN+rVV10 single point, 2 runs (cell with vacuum): 19 s (16 atoms, 81 k-points) and 2.1 min (48 atoms, 36 k-points) on 16 vCPUs (AMD EPYC).", "r²SCAN+rVV10 single point, 2 runs: 2.5 min (8 atoms, 810 k-points) and 4.9 min (16 atoms, 432 k-points) on 4 vCPUs (Intel Xeon).", "r²SCAN+rVV10 single point with band energies, 2 runs (cell with vacuum): 61 s (16 atoms, 81 k-points, bands at 16 k-points) and 2.5 min (24 atoms, 49 k-points, bands at 20 k-points) on 16 vCPUs (Intel Xeon).", "r²SCAN+rVV10 relaxation in a fixed cell, 2 runs (24 atoms, 25 k-points, cell with vacuum): 62 s (7 steps) and 1.9 min (6 steps) on 16 vCPUs.", "r²SCAN+rVV10 single point, 2 runs: 1.8 min (8 atoms, 784 k-points) and 4.6 min (24 atoms, 49 k-points, cell with vacuum) on 4 vCPUs (Intel Xeon 6975P-C).", "r²SCAN+rVV10 single point (24 atoms, 49 k-points, cell with vacuum): 1.8 min on 16 vCPUs (Intel Xeon).", "Together these used 6.2 vCPU-hours and 8 s of an H100.", "These runs were for 4 cuts of its faces together."]}}